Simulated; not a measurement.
{"defect": "interstitial Si", "place": "2.3 Å into the amorphous SiO₂ from interface 1, Si(001) under SiO₂", "stack": "SiO₂ on Si(001) (model 3)", "series": ["interstitial Si in a stack of SiO₂ on Si(001) (model 3), by its depth at interface 1, Si(001) under SiO₂"], "model": "The clean cell has 208 atoms and is 10.9 × 10.9 Å in the plane. It repeats 18 Å of Si and 12 Å of amorphous SiO₂, with no vacuum. In the plane the Si has r²SCAN's lattice constant (a = 5.444 Å). The film is one small, fully bonded network of about 2.2 g/cm³, which stands in for the glass. The channel's atoms with one, two and three bonds to O number 2, 5 and 2 at interface 1, and 2, 5 and 0 at interface 2. The cell is one of 48 networks that were annealed by switching bonds under a model of springs, with six H atoms on chosen sorts of site. The learned potential PET-MAD relaxed the lowest, and r²SCAN chose among eight for a low energy, a clean gap, a small field in the channel and a usual density. The cell was aged until 47 anneals and pushes with PET-MAD proposed nothing that r²SCAN put 0.01 eV lower. r²SCAN then relaxed its atoms and its period. A real interface has many local structures, and this is only one. The disorder of so small a cell leaves a built-in field of about 0.5 V/nm in the film, in HSE06, which shifts its levels with depth.", "method": "Plane-wave PAW DFT in our DFT code, with waves that fade out about a cutoff of 510 eV and end at 561, the one k-point (¼, ¼, ¼) and 0.01 eV of Gaussian smearing. The meta-GGA r²SCAN and the screened hybrid HSE06 each relaxed all the atoms, at a fixed lattice. The learned potential PET-MAD, which knows no charge, relaxed 147 starts near this site and proposed 32 forms. Rough neutral single points, and then the relaxed states' orbitals, suggested which charges could be stable with the Fermi level between about -1.6 and 2.7 eV on HSE06's scale below. No charge past ±4 was tried, nor past ±2 in a cell that differs from the clean one only by an O atom or an added H. r²SCAN relaxed the likeliest forms, and some that were built by rule, with the charge +2, +1, 0, −1 or −2. In each charge that it held, it also relaxed any new form among the lowest two that another learned potential found from those forms and 32 or more distortions. That search had two rounds, whose starts and forms are counted together, repeats included. The second had more and other distortions, and handed up to twice as many forms to r²SCAN. HSE06 relaxed the lowest of them and further starts, with the charge +2, +1, 0, −1 or −2. Each charge's lowest state was then solved again, in every functional, with a free spin and a search for lower electronic states. A charge counts only if it stays at the defect. Its periodic images are removed by this study's own solution of Komsa and Pasquarello's model, with a Gaussian charge and a fitted dipole between layers of calculated permittivity, lined up at the far atoms. As a check, HSE06 relaxed each state again in a cell of twice the area, without that search. A layer's band edges are calculated apart, in the same functional on a k-mesh, and lined up by the potential at its inner atoms. They are the bulk material's, and lack a thin layer's confinement, though a monolayer's are those of the lone sheet. A crystal's have r²SCAN's shift from spin–orbit coupling, which nothing else has, and a glass's lie in the tails of its bands. No energy has vibrations or temperature.", "known_errors": "Against 10 measured levels of dangling bonds at Si and SiC under SiO₂, HSE06 was 0.58 eV off on average (28% of the gap). That failed our check, as it did no better between like cases than predicting no change. On Si its +1/0 levels were on average 0.31 eV too low (28%), and its 0/−1 levels 0.13 eV too high (12%). On SiC those of a C adatom over a second-layer C, which may not be the measured centre, were 2.01 eV too high (62%). Against 46 measured levels of main-group defects in bulk crystals, placed in the middle of such stacks' channels, HSE06 gave a value for 43, and was 0.13 eV off on average (7% of the gap). That missed our marks, but beat predicting no change between like cases. Against 24 measured levels of transition metals placed likewise, HSE06 was 0.18 eV off on average (13% of the gap). That passed our check. Against 9 measured levels in insulators, which are less surely assigned, HSE06 gave a value for 7, and was 0.54 eV off on average (8% of the insulator's calculated gap), mostly too low. That missed our marks, but beat predicting no change between like cases. Against 36 measured valence offsets at insulators, HSE06 was 0.73 eV off on average (36% of their size), mostly too low. That missed our marks, but beat predicting no change between like cases. HSE06's isotropic hyperfine couplings were a median of 22% from 9 measured ones. That missed our marks, but beat predicting no change between like cases. This stack's HSE06 barrier for holes from Si into amorphous SiO₂, as a mean over its interfaces, is 0.69 eV (15%) under the median of 4 laboratories' measurements. This stack's HSE06 barrier for electrons from the valence edge of Si into amorphous SiO₂, as a mean over its interfaces, is 0.55 eV (13%) under the median of 2 laboratories' measurements. A 4×4 k-mesh moved r²SCAN's formation energies of seven defects by up to 0.03 eV (about 1%) in a stack on Si that is 12 Å wide, and a Si vacancy's by 0.18 eV (about 5%) in one of 11 Å. The search for forms had one round unless the method says two, and it can miss a lower one, above all in a glass. After one round, a harder search put some charge over 0.1 eV lower in r²SCAN in 18 of 70 random defects, by 0.55 eV on average (19% of those formation energies) and up to 1.3. After two, a third round did so in 8 of 50 others, by 0.47 eV on average (23% of those formation energies) and up to 1.0. A state with fewer than two unpaired electrons had our DFT code's light search for lower electronic states, and its standard one lowered none of 180 such states. In 139 defects, VASP's r²SCAN levels on the same structures differed by 0.02 eV on average (0.8% of the first layer's HSE06 gap).", "notes": ["In HSE06 these atoms have left their sites in the clean stack, by up to 1.6 Å: in charge +2, +1 and 0, Si125. The energies and levels of such a charge include that rearrangement.", "In HSE06's charge +2, +1 and 0 one of the stack's own H atoms has left its bond (Si102–H109), which makes another defect. Its energy and levels include that reaction.", "In HSE06's charge 0 the added atom has displaced one of the stack's own, which leaves Si125 as the interstitial. ", "In HSE06's charge +2 and +1 the added atom has pushed one of the stack's own over 2 Å away. The place given is the added atom's, and the trap may lie several Å from it.", "A cell of twice the area moves HSE06's energy of charge 0 by -0.16 eV, so the values aren't converged to better than that.", "The defect may have further levels in its own layer's wider gap, since a charge whose orbital lies in the bands of Si can't be kept on it here.", "In charge +2 it lies 0.1 Å into the Si from interface 1, Si(001) under SiO₂.", "In charge +1 it lies 0.4 Å into the Si from interface 1, Si(001) under SiO₂.", "In charge −1 it lies 1.6 Å into the Si from interface 1, Si(001) under SiO₂.", "In charge −2 it lies 1.4 Å into the Si from interface 1, Si(001) under SiO₂.", "At a level outside the gap of Si, one of the two charges would in time give its carrier to those bands. It stays at the defect here, since this thin cell's gap is wider or its own atoms hold it."], "conventions": "Edges, levels and orbitals count from each functional's own valence edge of Si, where that layer comes nearest to the defect. A formation energy has the Fermi level there, and exchanges atoms with Si. A solid element has its r²SCAN structure, a dense k-mesh, and no spin unless it's Cr, Mn, Fe, Co or Ni. Atoms keep their numbers in the clean stack. The near atoms' places count from the defect's centre, with z across the layers. Each is at its periodic image nearest that, so a bond may cross the cell's edge. An IAO charge is an atom's charge in our DFT code's intrinsic atomic orbitals. A distortion includes any shift of whole layers against each other, which so small a cell can exaggerate.", "band_edges_eV": {"HSE06": {"Si": {"valence": 0.0, "conduction": 1.13}, "amorphous SiO₂": {"valence": -3.45, "conduction": 4.02}}, "HISS": {"Si": {"valence": 0.0, "conduction": 1.41}, "amorphous SiO₂": {"valence": -3.95, "conduction": 4.6}}, "TASK": {"Si": {"valence": 0.0, "conduction": 1.0}, "amorphous SiO₂": {"valence": -3.26, "conduction": 5.23}}, "r²SCAN": {"Si": {"valence": 0.0, "conduction": 0.76}, "amorphous SiO₂": {"valence": -2.87, "conduction": 3.49}}, "G₀W₀ from HSE06, in the bulk crystal, on HSE06's scale, with no like correction to the defect's levels": {"known_error": "G₀W₀'s edges aren't shown to be better than the hybrids'. It has no vertex terms or vibrations, its gap of Si is 1.41 eV, or 26% over the 1.12 measured at room temperature, and a start from r²SCAN made seven crystals' gaps 6 to 15% narrower.", "Si": {"valence": -0.55, "conduction": 0.86}}}, "lowest held charges as the Fermi level rises through the gap of Si": {"HSE06": ["0"], "HISS": ["0"], "TASK": ["0"], "r²SCAN": ["0"]}, "charge_transition_levels": [{"charges": "+2/+1", "eV": {"HSE06": 0.13, "HISS": 0.29, "TASK": -0.19, "r²SCAN": -0.15}, "against Si": {"in the gap": ["HSE06", "HISS"], "under the valence edge": ["TASK", "r²SCAN"]}, "in_HSE06": {"both_charges_can_be_the_lowest": false, "mass_weighted_distortion_angstrom_root_u": 4.9, "note": "The two charges differ in their bonds, so the distortion and any relaxation energy include that rebonding, which may have a barrier.", "from the edges of Si, eV": {"over_valence": 0.13, "under_conduction": 0.99}, "from the edges of amorphous SiO₂, eV": {"over_valence": 3.58, "under_conduction": 3.89}, "at the fixed atoms of charge +2": {"vertical_level_eV": 0.84, "relaxation_energy_eV": 0.71}, "eV in a cell of twice the area": 0.17}}, {"charges": "+2/0", "eV": {"HSE06": -0.74, "HISS": -0.66, "TASK": -1.16, "r²SCAN": -0.96}, "against Si": {"under the valence edge": ["HSE06", "HISS", "TASK", "r²SCAN"]}, "in_HSE06": {"both_charges_can_be_the_lowest": true, "mass_weighted_distortion_angstrom_root_u": 14.8, "note": "The two charges differ in their bonds, so the distortion and any relaxation energy include that rebonding, which may have a barrier.", "from the edges of Si, eV": {"over_valence": -0.74, "under_conduction": 1.87}, "from the edges of amorphous SiO₂, eV": {"over_valence": 2.71, "under_conduction": 4.77}, "eV in a cell of twice the area": -0.81}}, {"charges": "+1/0", "eV": {"HSE06": -1.62, "HISS": -1.6, "TASK": -2.14, "r²SCAN": -1.77}, "against Si": {"under the valence edge": ["HSE06", "HISS", "TASK", "r²SCAN"]}, "in_HSE06": {"both_charges_can_be_the_lowest": false, "mass_weighted_distortion_angstrom_root_u": 13.2, "note": "The two charges differ in their bonds, so the distortion and any relaxation energy include that rebonding, which may have a barrier.", "from the edges of Si, eV": {"over_valence": -1.62, "under_conduction": 2.74}, "from the edges of amorphous SiO₂, eV": {"over_valence": 1.83, "under_conduction": 5.64}, "at the fixed atoms of charge +1": {"vertical_level_eV": 0.8, "relaxation_energy_eV": 2.41}, "eV in a cell of twice the area": -1.78}}, {"charges": "0/−1", "eV": {"HSE06": 2.73, "HISS": 3.26, "TASK": 2.83, "r²SCAN": 2.35}, "against Si": {"over the conduction edge": ["HSE06", "HISS", "TASK", "r²SCAN"]}, "in_HSE06": {"both_charges_can_be_the_lowest": false, "mass_weighted_distortion_angstrom_root_u": 24.9, "note": "The two charges differ in their bonds, so the distortion and any relaxation energy include that rebonding, which may have a barrier.", "from the edges of Si, eV": {"over_valence": 2.73, "under_conduction": -1.6}, "from the edges of amorphous SiO₂, eV": {"over_valence": 6.18, "under_conduction": 1.3}, "at the fixed atoms of charge −1": {"vertical_level_eV": 0.85, "relaxation_energy_eV": 1.87}, "eV in a cell of twice the area": 3.03}}, {"charges": "0/−2", "eV": {"HSE06": 2.5, "HISS": 2.95, "TASK": 2.45, "r²SCAN": 2.14}, "against Si": {"over the conduction edge": ["HSE06", "HISS", "TASK", "r²SCAN"]}, "in_HSE06": {"both_charges_can_be_the_lowest": true, "mass_weighted_distortion_angstrom_root_u": 23.1, "note": "The two charges differ in their bonds, so the distortion and any relaxation energy include that rebonding, which may have a barrier.", "from the edges of Si, eV": {"over_valence": 2.5, "under_conduction": -1.37}, "from the edges of amorphous SiO₂, eV": {"over_valence": 5.95, "under_conduction": 1.53}, "eV in a cell of twice the area": 2.63}}, {"charges": "−1/−2", "eV": {"HSE06": 2.27, "HISS": 2.65, "TASK": 2.08, "r²SCAN": 1.93}, "against Si": {"over the conduction edge": ["HSE06", "HISS", "TASK", "r²SCAN"]}, "in_HSE06": {"both_charges_can_be_the_lowest": false, "mass_weighted_distortion_angstrom_root_u": 10.3, "note": "The two charges differ in their bonds, so the distortion and any relaxation energy include that rebonding, which may have a barrier.", "from the edges of Si, eV": {"over_valence": 2.27, "under_conduction": -1.14}, "from the edges of amorphous SiO₂, eV": {"over_valence": 5.72, "under_conduction": 1.76}, "at the fixed atoms of charge −2": {"vertical_level_eV": 0.9, "relaxation_energy_eV": 1.37}, "eV in a cell of twice the area": 2.23}}], "U = E(q+1) + E(q−1) − 2E(q), in eV, by q": {"+1": {"HSE06": -1.75, "HISS": -1.89, "TASK": -1.95, "r²SCAN": -1.62}, "0": {"HSE06": 4.34, "HISS": 4.86, "TASK": 4.97, "r²SCAN": 4.13}, "−1": {"HSE06": -0.46, "HISS": -0.61, "TASK": -0.75, "r²SCAN": -0.43}}, "charge_states": [{"charge": "+2", "formation_energy_eV": {"HSE06": 1.74, "HISS": 1.41, "r²SCAN": 2.27}, "in_HSE06": {"net_spin_moment_mu_B": 0, "atoms": [{"atom": "Si209", "bonds_angstrom": {"O152": 1.838, "O191": 1.846, "Si102": 2.345, "Si103": 2.357}, "bond_angles_degrees": [82.0, 105.9, 107.1, 107.9, 109.2, 132.9], "iao_charge": 0.79}, {"atom": "Si102", "bonds_angstrom": {"Si91": 2.331, "Si94": 2.344, "Si209": 2.345, "Si97": 2.413}, "bond_angles_degrees": [95.3, 99.8, 104.5, 106.1, 115.3, 136.1], "iao_charge": -0.15, "iao_charge_in_the_clean_stack": 0.0}, {"atom": "H109", "bonds_angstrom": {"Si125": 1.454}, "iao_charge": -0.1, "iao_charge_in_the_clean_stack": -0.06}, {"atom": "Si103", "bonds_angstrom": {"Si96": 2.32, "Si95": 2.354, "Si209": 2.357, "Si105": 2.448}, "bond_angles_degrees": [100.8, 102.7, 102.8, 111.4, 114.4, 122.3], "iao_charge": -0.11, "iao_charge_in_the_clean_stack": -0.19}, {"atom": "Si125", "bonds_angstrom": {"H109": 1.454, "O201": 1.561, "O191": 1.72, "O152": 1.731}, "bond_angles_degrees": [89.0, 109.0, 110.2, 111.4, 114.7, 118.6], "iao_charge": 1.57, "iao_charge_in_the_clean_stack": 1.49}], "new_bonds_angstrom": {"Si102–Si209": 2.34, "Si103–Si209": 2.36, "H109–Si125": 1.45, "O152–Si209": 1.84, "O191–Si209": 1.85}, "broken_bonds_angstrom": {"Si102–H109": 4.01, "Si103–Si125": 4.26}, "largest_move_of_a_host_atom_angstrom": {"within 5 Å": 2.51, "beyond": 0.47}, "localised_orbitals": [{"eV": 0.87, "spin": "both", "filling": 0.0, "share_on_the_near_atoms": 0.7, "largest_shares": {"Si209": 0.3, "Si103": 0.05, "O191": 0.05}}], "included_correction_for_periodic_images_eV": 0.38, "near_atoms_angstrom": {"Si209": [0.21, 0.33, -0.46], "O152": [-0.61, -0.52, 0.95], "O191": [1.13, 1.16, 0.9], "Si125": [0.52, 0.11, 2.12], "Si102": [1.61, -1.22, -1.52], "Si103": [-1.32, 1.93, -1.27], "Si123": [-1.97, -1.67, 0.77], "H109": [1.49, -0.92, 2.48], "O203": [-3.11, -0.91, -0.03], "O171": [-1.41, -2.97, 0.03], "O201": [-0.13, 0.96, 3.25], "Si131": [2.27, 2.55, 0.78], "Si94": [0.03, -2.41, -2.77], "Si95": [-2.62, 0.61, -2.72], "O188": [-2.39, -1.97, 2.26], "Si91": [2.82, 0.38, -2.71], "Si96": [-0.03, 3.18, -2.74], "Si105": [-2.72, 3.28, 0.22], "Si97": [3.21, -2.88, -0.82]}}, "change of HSE06's formation energy in a cell of twice the area, eV": -0.03, "higher_forms_without_the_electronic_search": {"r²SCAN": [{"eV_higher": 0.24, "net_spin_moment_mu_B": 0, "new_bonds_angstrom": {"Si102–Si209": 2.37, "Si103–Si209": 2.4, "H109–Si125": 1.45, "Si125–O188": 1.82, "Si125–O193": 1.9, "O152–Si209": 1.85, "O191–Si209": 1.63}, "broken_bonds_angstrom": {"Si102–H109": 4.73, "Si103–Si125": 4.78, "Si125–O191": 3.57}}, {"eV_higher": 0.89, "net_spin_moment_mu_B": 0, "new_bonds_angstrom": {"Si85–Si209": 2.56, "Si88–Si209": 2.5, "Si95–Si209": 2.63, "Si103–Si209": 2.51}}, {"eV_higher": 0.94, "net_spin_moment_mu_B": 0, "new_bonds_angstrom": {"Si95–Si209": 2.23, "Si96–Si209": 2.26, "Si103–Si209": 2.2}, "broken_bonds_angstrom": {"Si95–Si103": 4.1, "Si96–Si103": 3.44}}]}}, {"charge": "+1", "formation_energy_eV": {"HSE06": 1.87, "HISS": 1.7, "r²SCAN": 2.12}, "in_HSE06": {"net_spin_moment_mu_B": 1, "atoms": [{"atom": "Si209", "bonds_angstrom": {"O152": 1.821, "Si102": 2.332, "Si103": 2.346}, "bond_angles_degrees": [106.8, 111.2, 138.0], "iao_charge": 0.41}, {"atom": "Si102", "bonds_angstrom": {"Si91": 2.32, "Si209": 2.332, "Si94": 2.349, "Si97": 2.397}, "bond_angles_degrees": [82.2, 102.7, 104.4, 106.8, 114.3, 143.3], "iao_charge": -0.15, "iao_charge_in_the_clean_stack": 0.0}, {"atom": "H109", "bonds_angstrom": {"Si125": 1.454}, "iao_charge": -0.13, "iao_charge_in_the_clean_stack": -0.06}, {"atom": "Si103", "bonds_angstrom": {"Si96": 2.305, "Si209": 2.346, "Si95": 2.35, "Si105": 2.429}, "bond_angles_degrees": [84.2, 104.2, 109.0, 110.4, 114.5, 128.0], "iao_charge": -0.09, "iao_charge_in_the_clean_stack": -0.19}, {"atom": "Si125", "bonds_angstrom": {"H109": 1.454, "O201": 1.579, "O191": 1.618, "O152": 1.765}, "bond_angles_degrees": [104.2, 104.6, 109.4, 109.6, 113.3, 115.0], "iao_charge": 1.57, "iao_charge_in_the_clean_stack": 1.49}], "new_bonds_angstrom": {"Si102–Si209": 2.33, "Si103–Si209": 2.35, "H109–Si125": 1.45, "O152–Si209": 1.82}, "broken_bonds_angstrom": {"Si102–H109": 3.71, "Si103–Si125": 4.14}, "largest_move_of_a_host_atom_angstrom": {"within 5 Å": 2.23, "beyond": 0.47}, "hirshfeld_spins": {"Si209": 0.43}, "hyperfine_couplings_MHz": [{"atom": "Si209", "isotope": "Si-29", "isotropic": -332.0, "principal_values": [-461.8, -267.6, -266.7]}, {"atom": "Si103", "isotope": "Si-29", "isotropic": -43.1, "principal_values": [-55.0, -37.5, -36.7]}, {"atom": "Si102", "isotope": "Si-29", "isotropic": -43.1, "principal_values": [-53.4, -38.3, -37.7]}, {"atom": "Si94", "isotope": "Si-29", "isotropic": -44.7, "principal_values": [-47.7, -44.5, -41.9]}], "localised_orbitals": [{"eV": 0.79, "spin": "down", "filling": 0.0, "share_on_the_near_atoms": 0.65, "largest_shares": {"Si209": 0.28, "Si103": 0.08, "Si102": 0.07}}], "included_correction_for_periodic_images_eV": 0.09, "near_atoms_angstrom": {"Si209": [-0.25, -0.07, -0.79], "O152": [-0.69, -0.5, 0.93], "Si125": [0.56, 0.19, 1.96], "O191": [1.21, 1.37, 1.06], "Si102": [1.64, -1.23, -1.49], "Si103": [-1.33, 1.96, -1.27], "Si123": [-2.01, -1.67, 0.78], "H109": [1.48, -0.91, 2.2], "O171": [-1.47, -2.99, 0.05], "O201": [-0.09, 0.81, 3.25], "O203": [-3.22, -0.95, 0.03], "Si131": [2.29, 2.6, 0.83], "Si94": [0.05, -2.41, -2.76], "Si95": [-2.65, 0.64, -2.69], "O188": [-2.4, -1.99, 2.28], "Si91": [2.81, 0.37, -2.69], "Si96": [-0.01, 3.19, -2.7], "Si105": [-2.73, 3.29, 0.2], "Si97": [3.23, -2.91, -0.83]}}, "change of HSE06's formation energy in a cell of twice the area, eV": 0.0, "higher_forms_without_the_electronic_search": {"r²SCAN": [{"eV_higher": 0.64, "net_spin_moment_mu_B": 1, "new_bonds_angstrom": {"Si102–Si209": 2.34, "Si103–Si209": 2.36, "H109–Si125": 1.45, "Si125–O193": 1.8, "O191–Si209": 1.65}, "broken_bonds_angstrom": {"Si102–H109": 4.6, "Si103–Si125": 5.05, "Si125–O191": 3.65}}, {"eV_higher": 0.83, "net_spin_moment_mu_B": 1, "new_bonds_angstrom": {"Si95–Si209": 2.25, "Si96–Si209": 2.23, "Si103–Si209": 2.23}, "broken_bonds_angstrom": {"Si95–Si103": 4.07, "Si96–Si103": 3.57}}]}}, {"charge": "0", "formation_energy_eV": {"HSE06": 0.25, "HISS": 0.1, "r²SCAN": 0.35}, "in_HSE06": {"net_spin_moment_mu_B": 0, "atoms": [{"atom": "Si209", "bonds_angstrom": {"O152": 1.621, "Si125": 2.313, "Si102": 2.379, "Si103": 2.431}, "bond_angles_degrees": [104.8, 105.9, 106.3, 111.6, 112.3, 115.1], "iao_charge": 0.52}, {"atom": "Si102", "bonds_angstrom": {"Si91": 2.334, "Si94": 2.35, "Si209": 2.379, "Si97": 2.403}, "bond_angles_degrees": [99.5, 102.9, 104.0, 107.8, 113.0, 129.6], "iao_charge": -0.16, "iao_charge_in_the_clean_stack": 0.0}, {"atom": "H109", "bonds_angstrom": {"Si125": 1.468}, "iao_charge": -0.14, "iao_charge_in_the_clean_stack": -0.06}, {"atom": "Si103", "bonds_angstrom": {"Si96": 2.316, "Si95": 2.36, "Si105": 2.417, "Si209": 2.431}, "bond_angles_degrees": [101.3, 103.1, 105.0, 108.3, 116.2, 120.3], "iao_charge": -0.12, "iao_charge_in_the_clean_stack": -0.19}, {"atom": "Si125", "bonds_angstrom": {"H109": 1.468, "O201": 1.618, "O191": 1.63, "Si209": 2.313}, "bond_angles_degrees": [99.3, 107.7, 109.4, 110.2, 114.7, 115.2], "iao_charge": 1.15, "iao_charge_in_the_clean_stack": 1.49}, {"atom": "O152", "bonds_angstrom": {"Si123": 1.586, "Si209": 1.621}, "bond_angles_degrees": [165.5], "iao_charge": -0.92, "iao_charge_in_the_clean_stack": -0.92}], "new_bonds_angstrom": {"Si102–Si209": 2.38, "Si103–Si209": 2.43, "H109–Si125": 1.47, "Si125–Si209": 2.31, "O152–Si209": 1.62}, "broken_bonds_angstrom": {"Si102–H109": 3.96, "Si103–Si125": 3.92, "Si125–O152": 3.18}, "largest_move_of_a_host_atom_angstrom": {"within 5 Å": 2.74, "beyond": 0.99}, "included_correction_for_periodic_images_eV": 0.0, "near_atoms_angstrom": {"Si209": [0.0, 0.0, 0.0], "O152": [-1.13, -1.06, 0.48], "Si125": [1.03, 0.77, 1.92], "Si102": [1.49, -1.22, -1.4], "Si103": [-1.25, 1.77, -1.11], "O191": [1.32, 2.31, 1.47], "Si123": [-2.4, -2.0, 0.61], "H109": [2.31, 0.11, 2.24], "O201": [0.12, 0.74, 3.25], "Si94": [-0.08, -2.42, -2.68], "Si95": [-2.67, 0.58, -2.58], "Si91": [2.7, 0.32, -2.66], "O203": [-3.68, -1.3, -0.06], "O171": [-2.03, -3.42, -0.08], "Si96": [-0.05, 3.08, -2.6], "O188": [-2.69, -2.21, 2.16], "Si131": [2.56, 3.1, 0.83], "Si105": [-2.72, 3.2, 0.16], "Si97": [3.14, -2.86, -0.82]}}, "change of HSE06's formation energy in a cell of twice the area, eV": -0.16, "higher_forms_without_the_electronic_search": {"r²SCAN": [{"eV_higher": 0.05, "net_spin_moment_mu_B": 0, "new_bonds_angstrom": {"Si102–Si209": 2.39, "Si103–Si209": 2.47, "H109–Si125": 1.45, "Si123–Si209": 2.37, "O152–Si209": 1.64}, "broken_bonds_angstrom": {"Si102–H109": 4.76, "Si103–Si125": 4.22, "Si123–O152": 3.04}}, {"eV_higher": 0.16, "net_spin_moment_mu_B": 0, "new_bonds_angstrom": {"Si102–Si209": 2.39, "Si103–Si209": 2.41, "H109–Si125": 1.47, "Si125–Si209": 2.3, "O191–Si209": 1.64}, "broken_bonds_angstrom": {"Si102–H109": 3.79, "Si103–Si125": 4.09, "Si125–O191": 3.05}}, {"eV_higher": 0.68, "net_spin_moment_mu_B": 0, "new_bonds_angstrom": {"Si102–Si209": 2.36, "Si103–Si209": 2.5, "H109–Si125": 1.46, "Si123–Si127": 2.33, "O152–Si209": 1.63, "O188–Si209": 1.63}, "broken_bonds_angstrom": {"Si102–H109": 5.35, "Si103–Si125": 4.15, "Si123–O152": 4.1, "Si127–O188": 3.47}}, {"eV_higher": 0.78, "net_spin_moment_mu_B": 0, "new_bonds_angstrom": {"Si102–Si209": 2.34, "Si103–Si209": 2.43, "H109–Si125": 1.49, "Si125–Si131": 2.35, "O152–Si209": 1.61, "O191–Si209": 1.62}, "broken_bonds_angstrom": {"Si102–H109": 5.36, "Si103–Si125": 3.76, "Si125–O152": 3.69, "Si131–O191": 2.97}}, {"eV_higher": 1.15, "net_spin_moment_mu_B": 0, "new_bonds_angstrom": {"Si102–Si209": 2.41, "Si103–Si209": 2.39, "H109–Si125": 1.47, "Si125–Si137": 2.31, "O191–Si209": 1.62, "O201–Si209": 1.62}, "broken_bonds_angstrom": {"Si102–H109": 4.3, "Si103–Si125": 4.64, "Si125–O191": 4.01, "Si137–O201": 3.19}}, {"eV_higher": 1.67, "net_spin_moment_mu_B": 0, "new_bonds_angstrom": {"Si88–Si209": 2.63, "Si89–Si96": 2.4, "Si95–Si209": 2.34, "Si103–Si104": 2.3, "Si103–Si209": 2.35}, "broken_bonds_angstrom": {"Si89–Si104": 3.44, "Si95–Si103": 3.72, "Si96–Si103": 3.56}}, {"eV_higher": 1.95, "net_spin_moment_mu_B": 0, "new_bonds_angstrom": {"Si102–Si209": 2.38, "Si103–Si209": 2.41, "H109–Si125": 1.54, "O152–Si209": 1.71, "O191–Si209": 1.64}, "broken_bonds_angstrom": {"Si102–H109": 3.13, "Si103–Si125": 5.16, "Si125–O152": 2.21, "Si125–O191": 3.33}}, {"eV_higher": 2.03, "net_spin_moment_mu_B": 0, "new_bonds_angstrom": {"Si102–Si209": 2.39, "Si103–Si209": 2.38, "H109–Si125": 1.45, "O191–Si209": 1.9}, "broken_bonds_angstrom": {"Si102–H109": 3.6, "Si103–Si125": 4.09}}, {"eV_higher": 2.17, "net_spin_moment_mu_B": 0, "new_bonds_angstrom": {"Si95–Si209": 2.29, "Si96–Si209": 2.44, "Si103–Si209": 2.24}, "broken_bonds_angstrom": {"Si95–Si103": 3.54}}, {"eV_higher": 2.21, "net_spin_moment_mu_B": 0, "new_bonds_angstrom": {"Si91–Si209": 2.52, "Si94–Si209": 2.34, "Si102–Si209": 2.23}, "broken_bonds_angstrom": {"Si94–Si102": 3.6}}]}}, {"charge": "−1", "formation_energy_eV": {"HSE06": 2.98, "HISS": 3.36, "r²SCAN": 2.7}, "in_HSE06": {"net_spin_moment_mu_B": 1, "atoms": [{"atom": "Si209", "bonds_angstrom": {"Si95": 2.294, "Si103": 2.331}, "bond_angles_degrees": [105.8], "iao_charge": -0.24}, {"atom": "Si89", "bonds_angstrom": {"O107": 1.643, "Si86": 2.31, "Si83": 2.315, "Si96": 2.362}, "bond_angles_degrees": [103.1, 103.9, 106.3, 110.6, 113.8, 118.5], "iao_charge": 0.55, "iao_charge_in_the_clean_stack": 0.47}, {"atom": "Si104", "bonds_angstrom": {"O196": 1.646, "O144": 1.655, "Si103": 2.31, "Si96": 2.321}, "bond_angles_degrees": [101.6, 105.2, 106.0, 111.6, 112.0, 120.0], "iao_charge": 1.07, "iao_charge_in_the_clean_stack": 1.03}, {"atom": "Si95", "bonds_angstrom": {"Si209": 2.294, "Si98": 2.316, "Si84": 2.325, "Si85": 2.329}, "bond_angles_degrees": [85.5, 102.4, 113.0, 115.7, 117.2, 123.1], "iao_charge": -0.14, "iao_charge_in_the_clean_stack": -0.11}, {"atom": "Si103", "bonds_angstrom": {"Si105": 2.29, "Si104": 2.31, "Si125": 2.314, "Si209": 2.331}, "bond_angles_degrees": [93.8, 95.3, 105.1, 110.1, 120.2, 129.3], "iao_charge": -0.33, "iao_charge_in_the_clean_stack": -0.19}, {"atom": "Si96", "bonds_angstrom": {"Si104": 2.321, "Si87": 2.347, "Si88": 2.361, "Si89": 2.362}, "bond_angles_degrees": [94.6, 105.8, 109.5, 110.7, 114.3, 120.6], "iao_charge": -0.16, "iao_charge_in_the_clean_stack": -0.11}], "new_bonds_angstrom": {"Si89–Si96": 2.36, "Si95–Si209": 2.29, "Si103–Si104": 2.31, "Si103–Si209": 2.33}, "broken_bonds_angstrom": {"Si89–Si104": 3.44, "Si95–Si103": 3.69, "Si96–Si103": 3.59}, "largest_move_of_a_host_atom_angstrom": {"within 5 Å": 1.1, "beyond": 1.15}, "hirshfeld_spins": {"Si209": 0.42}, "hyperfine_couplings_MHz": [{"atom": "Si209", "isotope": "Si-29", "isotropic": -56.3, "principal_values": [-176.5, 3.5, 4.0]}, {"atom": "Si96", "isotope": "Si-29", "isotropic": -61.7, "principal_values": [-68.8, -59.9, -56.4]}, {"atom": "Si89", "isotope": "Si-29", "isotropic": -44.5, "principal_values": [-55.9, -39.1, -38.4]}, {"atom": "Si95", "isotope": "Si-29", "isotropic": 23.4, "principal_values": [22.0, 23.3, 24.9]}], "localised_orbitals": [{"eV": 0.05, "spin": "up", "filling": 1.0, "share_on_the_near_atoms": 0.59, "largest_shares": {"Si209": 0.28, "Si75": 0.08, "Si103": 0.06, "Si95": 0.06}}, {"eV": 0.26, "spin": "down", "filling": 1.0, "share_on_the_near_atoms": 0.58, "largest_shares": {"Si209": 0.26, "Si75": 0.11, "Si88": 0.06, "Si95": 0.05}}, {"eV": 0.91, "spin": "up", "filling": 1.0, "share_on_the_near_atoms": 0.64, "largest_shares": {"Si209": 0.34, "Si96": 0.06, "Si75": 0.06}}], "included_correction_for_periodic_images_eV": 0.02, "near_atoms_angstrom": {"O152": [-0.79, -0.54, 1.05], "Si125": [-0.19, 0.96, 1.38], "H109": [1.27, -1.19, -0.11], "O191": [1.41, 1.21, 1.06], "Si209": [-0.63, 1.12, -1.98], "Si123": [-1.97, -1.63, 0.8], "Si103": [-1.15, 2.43, -0.12], "Si102": [1.74, -1.56, -1.46], "O201": [-0.26, 1.15, 3.0], "O171": [-1.45, -2.96, 0.04], "O203": [-3.24, -1.04, -0.01], "Si131": [2.41, 2.5, 0.92], "Si94": [0.05, -2.55, -2.72], "Si91": [2.8, 0.21, -2.57], "Si95": [-2.64, 0.39, -2.81], "O188": [-2.53, -2.08, 2.24], "O196": [1.69, 3.79, 0.24], "Si104": [0.34, 4.13, -0.64], "Si88": [1.3, 1.65, -3.72], "Si98": [-4.11, -0.6, -1.32], "Si85": [-1.37, -1.15, -4.01], "Si105": [-3.11, 3.5, 0.4], "Si96": [0.68, 3.78, -2.91], "O144": [-0.12, -5.18, -0.48], "O107": [2.75, -4.86, -1.63], "Si86": [1.33, -3.75, -4.26], "Si84": [-4.05, 1.74, -4.08], "Si87": [-1.28, 4.53, -3.96], "Si89": [2.36, 5.42, -3.1], "Si83": [4.09, 4.29, -4.13]}}, "change of HSE06's formation energy in a cell of twice the area, eV": 0.14, "higher_forms_without_the_electronic_search": {"r²SCAN": [{"eV_higher": 0.59, "net_spin_moment_mu_B": 1, "new_bonds_angstrom": {"Si95–Si209": 2.29, "Si96–Si209": 2.3, "Si103–Si209": 2.26}, "broken_bonds_angstrom": {"Si95–Si103": 3.64, "Si96–Si103": 3.2}}, {"eV_higher": 0.92, "net_spin_moment_mu_B": 1, "new_bonds_angstrom": {"Si95–Si209": 2.26, "Si96–Si209": 2.24, "Si103–Si209": 2.27}, "broken_bonds_angstrom": {"Si95–Si103": 4.25, "Si96–Si103": 3.26}}, {"eV_higher": 1.67, "net_spin_moment_mu_B": 1, "new_bonds_angstrom": {"Si103–Si209": 2.26, "Si125–Si209": 2.3}, "broken_bonds_angstrom": {"Si103–Si125": 3.62}}]}}, {"charge": "−2", "formation_energy_eV": {"HSE06": 5.25, "HISS": 6.0, "r²SCAN": 4.63}, "in_HSE06": {"net_spin_moment_mu_B": 0, "atoms": [{"atom": "Si209", "bonds_angstrom": {"Si95": 2.276, "Si96": 2.282, "Si103": 2.332}, "bond_angles_degrees": [82.1, 104.5, 116.3], "iao_charge": -0.32}, {"atom": "Si95", "bonds_angstrom": {"Si98": 2.272, "Si209": 2.276, "Si84": 2.323, "Si85": 2.329}, "bond_angles_degrees": [89.8, 100.7, 109.7, 110.7, 114.7, 130.6], "iao_charge": -0.12, "iao_charge_in_the_clean_stack": -0.11}, {"atom": "Si103", "bonds_angstrom": {"Si105": 2.267, "Si125": 2.306, "Si209": 2.332, "Si104": 2.577}, "bond_angles_degrees": [86.5, 92.3, 116.6, 116.9, 118.7, 119.0], "iao_charge": -0.4, "iao_charge_in_the_clean_stack": -0.19}, {"atom": "Si96", "bonds_angstrom": {"Si209": 2.282, "Si88": 2.303, "Si87": 2.316, "Si104": 2.352}, "bond_angles_degrees": [89.1, 99.8, 102.5, 120.4, 120.5, 123.9], "iao_charge": -0.1, "iao_charge_in_the_clean_stack": -0.11}], "new_bonds_angstrom": {"Si95–Si209": 2.28, "Si96–Si209": 2.28, "Si103–Si104": 2.58, "Si103–Si209": 2.33}, "broken_bonds_angstrom": {"Si95–Si103": 3.91, "Si96–Si103": 3.03}, "largest_move_of_a_host_atom_angstrom": {"within 5 Å": 1.21, "beyond": 0.54}, "localised_orbitals": [{"eV": 0.83, "spin": "both", "filling": 1.0, "share_on_the_near_atoms": 0.69, "largest_shares": {"Si209": 0.37, "Si103": 0.09}}, {"eV": 0.97, "spin": "both", "filling": 1.0, "share_on_the_near_atoms": 0.57, "largest_shares": {"Si103": 0.2, "Si96": 0.14, "Si104": 0.1, "Si89": 0.08}}], "included_correction_for_periodic_images_eV": 0.18, "near_atoms_angstrom": {"O152": [-0.74, -0.46, 1.09], "H109": [1.29, -1.06, -0.13], "Si125": [-0.14, 1.07, 1.4], "Si209": [-0.66, 1.15, -1.73], "O191": [1.47, 1.26, 1.08], "Si123": [-1.88, -1.59, 0.79], "Si102": [1.76, -1.44, -1.48], "Si103": [-0.91, 2.71, -0.02], "O171": [-1.33, -2.94, 0.07], "O201": [-0.16, 1.17, 3.06], "O203": [-3.13, -1.02, -0.05], "Si131": [2.49, 2.51, 0.85], "Si94": [0.09, -2.49, -2.73], "Si95": [-2.56, 0.5, -2.8], "Si91": [2.83, 0.28, -2.62], "O188": [-2.48, -2.05, 2.23], "Si96": [0.04, 3.0, -2.88], "Si98": [-3.98, -0.53, -1.35], "Si85": [-1.35, -1.09, -3.98], "Si104": [0.8, 4.32, -1.09], "Si88": [1.52, 1.67, -4.05], "Si105": [-2.97, 3.54, 0.41], "Si84": [-4.06, 1.73, -4.08], "Si87": [-1.38, 4.43, -4.0]}}, "change of HSE06's formation energy in a cell of twice the area, eV": 0.1}], "to_add_to_HSE06's_formation_energies_eV": {"with Si from amorphous SiO₂ that is in equilibrium with the element O": 8.58}, "agreement_of_the_functionals": {"formation_energies_of_one_sign": "5 of 5"}, "run_times": ["r²SCAN relaxation in our DFT code (208 atoms): 37 s on 16 vCPUs (AMD EPYC).", "search of the defect's forms with the learned potential PET-MAD, 2 runs (209 atoms): 419 to 902 s each on 16 vCPUs (AMD EPYC).", "r²SCAN single point with a search for lower states in our DFT code (208 atoms): 67 s on 16 vCPUs (AMD EPYC).", "r²SCAN rough single points on the proposed forms in our DFT code, 8 runs (209 atoms): 76 to 98 s each on 16 vCPUs (AMD EPYC 9755, Intel Xeon 6975P-C).", "r²SCAN relaxation in our DFT code, 60 runs (208 to 209 atoms): 10 to 32 s each on one H100.", "relaxations with a learned potential, and not DFT, 9 runs (209 atoms): 6 to 16 s each on one shared H100.", "r²SCAN single point with a search for lower states in our DFT code, 10 runs (209 atoms): 10 to 19 s each on one H100.", "HSE06 relaxation in our DFT code, 2 runs (208 to 416 atoms): 17 to 32 s each on one H200.", "HSE06 single point with a search for lower states in our DFT code (208 atoms): 27 s on one H200.", "HSE06 relaxation in our DFT code, 10 runs (209 to 417 atoms): 14 to 59 s each on one H100.", "HSE06 single point with a search for lower states in our DFT code, 9 runs (209 atoms): 27 to 46 s each on one H100.", "HISS single point with a search for lower states in our DFT code, 5 runs (209 atoms): 40 to 43 s each on one H100.", "HISS single point with a search for lower states in our DFT code (208 atoms): 50 s on one H200.", "TASK single point with a search for lower states in our DFT code, 5 runs (209 atoms): 10 to 12 s each on one H100.", "TASK single point with a search for lower states in our DFT code (208 atoms): 72 s on 16 vCPUs (AMD EPYC)."]}